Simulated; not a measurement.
{"formula": "Cu2Ge2AsP3", "space_group": "C2", "property": "orbital make-up of the electronic states", "method": {"name": "r²SCAN, with Löwdin's projections of the states", "program": "our DFT code", "known_error": "In our tests on 61 crystals, our DFT code and VASP agreed within 0.05 eV on a centre and 1 point on a share nine times in ten, but another choice of orbitals often changes a share by 10 to 60% of itself, and typically moves a centre by 0.1 eV, or by 0.3 for an early metal's d and 0.7 for a metal's p."}, "notes": ["Our DFT code projects the states on free atoms' orbitals, made orthogonal by Löwdin's method, and our own script averages over energy, so counts and shares are approximate.", "A shell's centre is the mean energy of the middle 80% of its filled states, over all its element's atoms, and its marks are the means around their 10% and 90% points. Its count includes its share of the bonds, so a formally empty shell has one too.", "Energies are from the Fermi level, and states are counted down to −12 eV, or −17 for Ge 4s, Ge 4p, As 4s, As 4p and P 3p. A shell may have gaps between its marks, so its centre is a mean and needn't be a level. Weight in a distant band can pull a mark far out, and the centre too.", "Densities of states are of both spins, and are converged to about 5%, except beside narrow peaks and in dips. Those at the Fermi level are averaged over about 0.1 eV, so beside a steep edge they take in its tail.", "The rest of the states lies in shells that aren't named, such as most elements' outer s, or in no orbital, as between the atoms. Most metals' empty p shells aren't projected on, so their neighbours' counts and shares take in part of that weight."], "values": {"filled_shells": {"Cu 3d": {"electrons_per_atom": 9.6, "centre_eV": -3.21, "lower_mark_eV": -4.3, "upper_mark_eV": -1.6}, "Ge 4s": {"electrons_per_atom": 1.3, "centre_eV": -9.55, "lower_mark_eV": -13.1, "upper_mark_eV": -4.8}, "Ge 4p": {"electrons_per_atom": 2.4, "centre_eV": null, "lower_mark_eV": null, "upper_mark_eV": -1.5}, "As 4s": {"electrons_per_atom": 1.7, "centre_eV": -10.9, "lower_mark_eV": -12.9, "upper_mark_eV": -4.4}, "As 4p": {"electrons_per_atom": 3.6, "centre_eV": -3.15, "lower_mark_eV": -6.6, "upper_mark_eV": -0.6}, "P 3p": {"electrons_per_atom": 3.8, "centre_eV": -3.44, "lower_mark_eV": -6.8, "upper_mark_eV": -0.7}}, "states_at_the_fermi_level_per_eV_per_atom": 0.5, "mean_states_per_eV_per_atom_in_ranges_from_the_fermi_level": {"−1.5 to 0 eV": 0.51, "−0.3 to 0 eV": 0.48, "0 to 0.3 eV": 0.47, "0 to 1.5 eV": 0.17}, "shares_at_the_fermi_level_percent": {"P 3p": 45, "As 4p": 20, "Cu 3d": 20, "Ge 4p": 7, "Ge 4s": 1, "As 4s": 1, "the rest": 7}, "states_at_the_fermi_level_per_eV_per_atom_of_its_element": {"Cu 3d": 0.4, "Ge 4s": 0.021, "Ge 4p": 0.13, "As 4s": 0.033, "As 4p": 0.8, "P 3p": 0.6}}, "structure": {"cell": {"a": 11.903, "b": 5.291, "c": 5.463, "beta": 116.83}, "sites": [["Cu", "4c", 0.1325, 0, 0.8706], ["Ge", "4c", 0.1259, 0.4825, 0.3815], ["As", "2a", 0, 0.763, 0], ["P", "2b", 0, 0.2184, 0.5], ["P", "4c", 0.2497, 0.2359, 0.2406]], "relaxed_in": "r²SCAN", "starting_structure": "a calculated one from the Open Quantum Materials Database"}, "ground_state": {"method": "r²SCAN", "program": "our DFT code", "energy_above_hull_meV_per_atom": 57, "magnetic_order": "none"}, "notes_on_the_results": {"notes": ["Part of Ge 4p lies far down, among the s bands, which pull its lower mark down to −11.3 eV, and can pull its centre too, which comes out at −4.97 eV, so neither is given as a value.", "Within 1.5 eV of the Fermi level the density of states, per eV and atom and averaged over about 0.1 eV, is highest (0.73) at the lower end of that range. Within 1.5 eV of the Fermi level it is lowest (0.000) at +1.45 eV."]}, "run_times": {"this_property": ["Our DFT code, r²SCAN single point with density of states (8 atoms, 448 k-points, 14×14×14 k-mesh for the density of states): 62 s on 16 vCPUs (AMD EPYC)."]}}